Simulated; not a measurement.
{"formula": "FeCo6Pt12", "space_group": "R-3", "property": "Bader charges", "method": {"name": "r²SCAN, with Bader's analysis of the density", "program": "our DFT code", "known_error": "In our tests on over 100 crystals, our DFT code's and VASP's mean charges of an element differed by 0.01 e in the median, and by about 0.3 e at most, in perchlorates, where our DFT code's match a calculation with all the electrons."}, "notes": ["Sites are numbered by element in the order of the structure's list, and are given only where an element's atoms differ by 0.05 e or more.", "A Bader charge is not an oxidation state: in a salt it's usually smaller, and in an alloy it also counts how the atoms share the space.", "Our own script averages the atoms' charges, and gives any maximum of the density on a bond between two like atoms of a non-metal or metalloid to those atoms.", "Electrons between the atoms, as in an electride, count as an atom's unless the density has a maximum there.", "The values leave out spin–orbit coupling.", "The remaining notes are on the crystal's structure and ground state.", "r²SCAN puts the magnetic metals Cr, Fe and Co too low in energy beside many of their compounds, so one that has been made can seem unstable, most of all where that element is among its competing phases.", "r²SCAN can give a metal moments that are too large, or that the real one lacks, and can choose the wrong order."], "values": {"mean_charges_e": {"Fe": 0.99, "Co": 0.62, "Pt": -0.39}, "charges_of_unlike_sites_e": {"Pt1": -0.34, "Pt2": -0.45}, "mean_basin_volumes_Å3": {"Fe": 9.5, "Co": 10.1, "Pt": 16.4}}, "structure": {"cell": {"a": 11.804, "c": 6.63}, "sites": [["Fe", "3a", 0, 0, 0], ["Co", "18f", 0.0354, 0.2864, 0.3302], ["Pt", "18f", 0.0125, 0.1402, 0.6656], ["Pt", "18f", 0.0669, 0.5566, 0.6724]], "relaxed_in": "r²SCAN", "starting_structure": "a calculated one from the Alexandria database"}, "ground_state": {"method": "r²SCAN", "program": "our DFT code", "energy_above_hull_meV_per_atom": 43, "magnetic_order": "ferromagnetic"}, "run_times": {"this_property": ["Our DFT code, r²SCAN single point with Bader charges (19 atoms, 392 k-points, spin-polarised): 3.0 min on 16 vCPUs (Intel Xeon)."]}}